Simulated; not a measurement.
{"formula": "YPd9Au2", "space_group": "P4/mmm", "property": "plasma frequency and Fermi velocity", "method": {"name": "r²SCAN", "program": "The DFT code and BoltzTraP2 26.3.1", "known_error": "In our tests on 28 metals, its plasma frequencies missed the measured ones by 13% in the median and were mostly too high, most of all in the magnets Fe and FeSn, at 1.7 and 2.6 times the measured."}, "notes": ["BoltzTraP2 interpolated the bands from 4608 irreducible k-points. The sums over the Fermi surface are at 300 K, without spin–orbit coupling. The plasma frequency is Drude's, unscreened. All electrons are taken to have one mean free path λ, which isn't calculated. Correlations that make electrons heavier are left out."], "structure": {"cell": {"a": 4.01, "c": 12.007}, "sites": [["Y", "1a", 0, 0, 0], ["Pd", "1c", 0.5, 0.5, 0], ["Pd", "2e", 0, 0.5, 0.5], ["Pd", "2h", 0.5, 0.5, 0.3359], ["Pd", "4i", 0, 0.5, 0.1732], ["Au", "2g", 0, 0, 0.3386]], "relaxed_in": "r²SCAN", "starting_structure": "a calculated one from the Alexandria database"}, "values": {"plasma_frequency_eV": 4.23, "rms_fermi_velocity_1e5_m_per_s": 3.47, "resistivity_times_mean_free_path_1e-16_ohm_m2": 12.2, "lowest_plasma_frequency_eV": 3.89, "highest_plasma_frequency_eV": 4.39, "resistivity_times_mean_free_path_along_best_axis_1e-16_ohm_m2": 11.8, "resistivity_times_mean_free_path_along_worst_axis_1e-16_ohm_m2": 13.0}, "ground_state": {"method": "r²SCAN", "program": "dft", "energy_above_hull_meV_per_atom": 18, "magnetic_order": "none"}, "notes_on_the_results": {"notes": ["The plasma frequency is 4.39 eV in the ab plane and 3.89 along c, with a root mean square of 4.23. On their own k-mesh, these sums have 0.92 states per eV and atom at the Fermi level.", "The resistivity times λ is 11.8 × 10⁻¹⁶ Ω m² in the ab plane and 13.0 along c, with a harmonic mean of 12.2."]}, "run_times": {"this_property": ["r²SCAN single point with band energies (12 atoms, 256 k-points, bands at 50 k-points): 25 s on 4 vCPUs (AMD EPYC).", "r²SCAN single point with band energies, 18 runs (12 atoms, 256 k-points): from 13 s (bands at 115 k-points) to 70 s (bands at 658 k-points) on 16 vCPUs, summing to 8.0 min.", "BoltzTraP2, band interpolation and Boltzmann transport, 5 runs (12 atoms): from 5 s (12 bands, 50 irreducible k-points) to 26 s (13 bands, 1,734 irreducible k-points) on 4 vCPUs, summing to 54 s.", "BoltzTraP2, band interpolation and Boltzmann transport (12 atoms, 13 bands, 4,608 irreducible k-points): 1.7 min on 32 vCPUs (Intel Xeon).", "Together these used 3.1 vCPU-hours."]}}